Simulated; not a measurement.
{"formula": "ZnBeS2", "space_group": "I-42d", "property": "refractive index and optical absorption", "method": {"name": "r²SCAN by independent particles, moved to HSE06's gap, without excitons, local fields, phonons or spin–orbit coupling", "program": "dft", "known_error": "In our tests on 54 crystals with direct gaps over 1.2 eV, it missed the refractive index measured below the gap by 3% on average, while Abbe numbers were about a quarter too high, and absorption near the edge was often only half the measured."}, "notes": ["The remaining notes are on the crystal's structure and ground state.", "The gap in r²SCAN is typically 20 to 30% too narrow, by our tests."], "values": {"refractive_index_at_long_wavelengths": 2.27, "electronic_permittivity": 5.15, "refractive_index_at_589_nm": 2.34, "refractive_index_at_589_nm_by_polarisation": {"across c": 2.35, "along c": 2.32}, "birefringence_at_long_wavelengths": 0.027, "birefringence_at_589_nm": 0.031, "abbe_number": 26, "onset_of_direct_absorption_at_1_per_μm_eV": 4.78, "onset_above_band_gap_eV": 0.64, "onset_of_direct_absorption_at_10_per_μm_eV": 5.29, "direct_absorption_at_589_nm_per_μm": 0, "efficiency_of_an_ideal_solar_cell_0.5_μm_thick_by_direct_absorption_percent": 0.0}, "structure": {"cell": {"a": 5.152, "c": 10.126}, "sites": [["Zn", "4a", 0, 0, 0], ["Be", "4b", 0, 0, 0.5], ["S", "8d", 0.284, 0.25, 0.125]], "relaxed_in": "r²SCAN", "starting_structure": "a calculated one from the Alexandria database"}, "ground_state": {"method": "r²SCAN", "program": "dft", "energy_above_hull_meV_per_atom": 12, "magnetic_order": "none"}, "notes_on_the_results": {"notes": ["Every transition is moved up by 0.58 eV, which makes the least direct gap 4.15 eV, as in HSE06. That is also its band gap.", "The transition across r²SCAN's least direct gap, at Γ, is forbidden or nearly so: its Kane energy 2|p|²/m is under 0.01 eV. The first transition at that point whose mean Kane energy is 1 eV or more lies 0.61 eV higher.", "Direct absorption that is under 1 per μm, but can still matter in a thick piece, begins at the least direct gap of 4.15 eV.", "The polarisations' onsets lie close together: their spread, from where one reaches 1 per μm to where all do, is 0.03 eV.", "Up to 11 eV, the mean ε₂, smoothed, has a peak of 14 at 7.3 eV.", "The onsets share the error of HSE06's gap. In our tests on crystals other than halides to which it gave 4 to 6 eV, HSE06 missed 14 measured band gaps by 0.4 eV on average, nearly always too narrow, and 28 edges of absorption by as much, either way."]}, "run_times": {"this_property": ["HSE06 single point with band energies (8 atoms, 75 k-points, bands at 1 k-point): 11 s on 16 vCPUs (AMD EPYC).", "r²SCAN single point with independent-particle optics, 2 runs (8 atoms, 128 k-points): 4 s (1 k-point for the optics, 16 empty bands) and 35 s (28 empty bands) on 4 vCPUs (AMD EPYC).", "Together these used 5.5 vCPU-minutes."]}}